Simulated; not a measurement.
{"formula": "IrSn", "space_group": "P6_3/mmc", "property": "orbital make-up of the electronic states", "method": {"name": "r²SCAN, with Löwdin's projections of the states", "program": "our DFT code", "known_error": "In our tests on 61 crystals, our DFT code and VASP agreed within 0.05 eV on a centre and 1 point on a share nine times in ten, but another choice of orbitals often changes a share by 10 to 60% of itself, and typically moves a centre by 0.1 eV, or by 0.3 for an early metal's d and 0.7 for a metal's p."}, "notes": ["Our DFT code projects the states on free atoms' orbitals, made orthogonal by Löwdin's method, and our own script averages over energy, so counts and shares are approximate.", "A shell's centre is the mean energy of the middle 80% of its filled states, over all its element's atoms, and its marks are the means around their 10% and 90% points. Its count includes its share of the bonds, so a formally empty shell has one too.", "Energies are from the Fermi level, and states are counted down to −12 eV, or −17 for Sn 5s and Sn 5p. A shell may have gaps between its marks, so its centre is a mean and needn't be a level. Weight in a distant band can pull a mark far out, and the centre too.", "Densities of states are of both spins, and are converged to about 5%, except beside narrow peaks and in dips. Those at the Fermi level are averaged over about 0.1 eV, so beside a steep edge they take in its tail.", "The rest of the states lies in shells that aren't named, such as most elements' outer s, or in no orbital, as between the atoms. Most metals' empty p shells aren't projected on, so their neighbours' counts and shares take in part of that weight.", "These states are calculated without spin–orbit coupling, which would split Ir 5d and Sn 5p."], "values": {"filled_shells": {"Ir 5d": {"electrons_per_atom": 8.2, "centre_eV": -2.55, "lower_mark_eV": -4.9, "upper_mark_eV": -0.8}, "Sn 5s": {"electrons_per_atom": 1.4, "centre_eV": -7.84, "lower_mark_eV": -9.8, "upper_mark_eV": -3.5}, "Sn 5p": {"electrons_per_atom": 2.4, "centre_eV": -3.71, "lower_mark_eV": -7.0, "upper_mark_eV": -1.2}}, "states_at_the_fermi_level_per_eV_per_atom": 0.37, "mean_states_per_eV_per_atom_in_ranges_from_the_fermi_level": {"−1.5 to 0 eV": 0.79, "−0.3 to 0 eV": 0.38, "0 to 0.3 eV": 0.36, "0 to 1.5 eV": 0.35}, "shares_at_the_fermi_level_percent": {"Ir 5d": 55, "Sn 5p": 31, "Sn 5s": 7, "the rest": 7}, "states_at_the_fermi_level_per_eV_per_atom_of_its_element": {"Ir 5d": 0.4, "Sn 5s": 0.052, "Sn 5p": 0.23}}, "structure": {"cell": {"a": 3.99, "c": 5.634}, "sites": [["Ir", "2a", 0, 0, 0], ["Sn", "2c", "1/3", "2/3", 0.25]], "relaxed_in": "r²SCAN", "starting_structure": "a calculated one from the Open Quantum Materials Database"}, "ground_state": {"method": "r²SCAN", "program": "our DFT code", "energy_above_hull_meV_per_atom": 0, "magnetic_order": "none"}, "notes_on_the_results": {"notes": ["Within 1.5 eV of the Fermi level the density of states, per eV and atom and averaged over about 0.1 eV, is highest (1.41) at the lower end of that range. Within 1.5 eV of the Fermi level it is lowest (0.32) at +1.45 eV.", "The remaining notes are on the crystal's structure and ground state.", "The crystal's relaxation began in space group Pnma with 8 atoms in the primitive cell, and ended within 0.03 Å of the higher symmetry of space group P6_3/mmc."]}, "run_times": {"this_property": ["Our DFT code, r²SCAN single point with density of states (4 atoms, 700 k-points, 4,332-point k-mesh for the density of states): 26 s on 4 vCPUs (Intel Xeon)."]}}